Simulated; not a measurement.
{"material": "amorphous SiO₂/largely crystalline HfO₂ with an oxide layer of 75% La and 25% Li", "family": "dipole layers between amorphous silica and largely crystalline hafnia", "design": {"dopant": "La", "codopant": "Li", "share": 25}, "added_cations_1e14_per_cm2": {"La": 5.44, "Li": 1.81}, "method": "Learned potentials made this structure. NEP89 quenched the two films, and PET-MAD relaxed them, and then, with every mass set to 25 u, melted the middle of the stack at 5000 K, held it at 3200 K for 4.5 ps, cooled it to 1400 K in 9 ps and then to 100 K, and relaxed it. r²SCAN at 500 eV (PAW, Γ point, dipole correction) then relaxed it for up to 12 steps, towards 0.12 eV/Å. Atoms tagged 0 stayed where the potentials put them, and those tagged 2 moved as one body. The undoped stacks' and crystalline oxides' values were calculated beforehand in the DFT code, with the same PAW files. A threshold shift is the vacuum step of a blank, which is the same stack with a layer of HfO₂, less this stack's.", "check_against_measurements": "This method missed its check: for six elements, differences between mean shifts were 0.32 V off, where 0.25 was allowed and predicting no change gives 0.44. That supports a large change's direction, and not its size. The other quantities are unchecked. No measured shift was compared for Li.", "limits": "There is no silicon channel, gate metal or fixed charge, and the layer was put at the interface by hand. The potentials have no explicit long-range electrostatics. PET-MAD's energies favour large dipoles more than r²SCAN's do, so it probably exaggerates differences between layers. The slab's free faces can set its gap. The melt's height is fixed by an assumed volume for each oxide, which the added thickness mostly repeats.", "note": "This is one small glass. Its step scatters from glass to glass by 0.6 to 1.2 V, depending on the layer, so only the mean of many is a prediction. A state's shares are as the DFT code divides it among the atoms, and another division would give other shares.", "zero_of_the_shifts": "The blank only adds HfO₂ to HfO₂, which should shift nothing, yet its vacuum step lies 0.26 ± 0.05 V from that of the stack with no layer, for an unknown cause. So the zero of these shifts is unsure by about that much, and those from the blank were mostly more negative than the measured ones.", "threshold_shift_of_all_cells_V": {"mean": -0.738, "standard_error": 0.068, "cells": 127, "mean_from_the_stack_with_no_layer": -0.471}, "r2SCAN": {"vacuum_step_hafnia_less_silica_eV": -1.586, "slab_gap_eV": 4.246, "highest_filled_state_shares": {"O": 0.95, "Si": 0.02, "Hf": 0.01, "Li": 0.0, "La": 0.02}, "lowest_empty_state_shares": {"O": 0.34, "Si": 0.01, "Hf": 0.29, "Li": 0.0, "La": 0.35}, "threshold_shift_V": 0.415, "largest_force_left_eV_per_angstrom": 0.355, "dopants": {"La": {"effective_coordination_number": 5.73, "oxygen_bond_angstrom": 2.463, "share_of_its_oxygens_on_Si": 0.56, "share_of_its_oxygens_on_Hf": 0.56}, "Li": {"effective_coordination_number": 3.42, "oxygen_bond_angstrom": 1.971, "share_of_its_oxygens_on_Si": 0.0, "share_of_its_oxygens_on_Hf": 1.0}}, "Si_O_Si_bridges": 42, "oxygens_on_one_Si": 12, "O_O_bonds": 0}, "structure_from_the_learned_potentials": {"cell_angstrom": [10.5, 10.5, 29.0], "elements": "O O O O O Si Si O O O O O O O Si O O Si O O O Si Si Si Si O O Si O O O Si O Si O O O O O O O Si O O O Si O Si O O Si Si O O Si O Si O O Si Si O O O Si O Si O O Si O Si Hf Hf Hf Hf Hf O O O O Hf O O Hf O Hf Hf Hf O O O O Hf O Hf O O O O O O O O O O O O O O O Hf Hf O Hf O Hf O O O Hf O Hf O O O O Hf O Hf O Hf Hf Hf O O O O O O O O O Hf O O O Li La O O O O La La O La O La Li La O", "tags": "111011110011111000011110100010110000011011011000010000010010110001100001212121212122212122111222111222212211211212212212111122111111212212212211111111111111111111", "positions_angstrom": [[3.104, 7.272, 13.127], [2.796, 7.953, 10.63], [2.185, 4.531, 10.028], [6.349, 4.383, 5.762], [6.927, 8.92, 9.323], [3.904, 7.726, 11.819], [1.625, 3.814, 11.381], [5.026, 6.557, 11.458], [3.03, 7.819, 6.115], [0.044, 4.913, 8.493], [4.079, 9.983, 14.654], [8.083, 2.776, 12.315], [7.969, 10.085, 11.457], [7.16, 4.893, 11.307], [4.882, 10.274, 13.249], [4.617, 9.996, 6.283], [5.6, 1.878, 5.769], [1.66, 4.864, 8.549], [2.139, 3.711, 7.517], [0.792, 4.824, 12.261], [7.554, 7.419, 11.393], [7.816, 3.392, 10.865], [2.504, 9.057, 9.451], [7.954, 4.515, 6.027], [6.503, 6.319, 10.822], [3.749, 8.804, 8.464], [10.024, 2.492, 7.448], [2.183, 3.877, 5.896], [6.773, 2.762, 9.816], [4.959, 3.397, 7.842], [8.772, 8.912, 14.588], [1.042, 0.68, 10.95], [3.728, 3.622, 5.466], [8.817, 10.15, 6.163], [9.662, 0.844, 5.431], [1.021, 2.878, 5.301], [1.15, 9.013, 8.462], [5.302, 3.224, 12.924], [6.42, 6.369, 9.216], [2.187, 6.271, 7.954], [9.532, 4.884, 14.529], [4.293, 2.442, 11.92], [5.723, 0.973, 8.242], [9.435, 8.461, 9.891], [2.377, 10.475, 10.26], [6.803, 7.678, 8.314], [1.872, 5.429, 5.488], [10.202, 9.527, 8.945], [5.679, 7.827, 7.145], [7.688, 6.968, 16.278], [5.149, 3.364, 6.214], [10.038, 2.383, 5.821], [9.385, 9.998, 7.664], [8.171, 4.303, 7.642], [5.798, 0.552, 6.659], [4.392, 2.33, 10.307], [9.48, 3.697, 8.39], [8.848, 3.365, 5.281], [1.16, 2.306, 11.016], [4.233, 8.568, 6.95], [7.98, 8.79, 10.585], [9.155, 3.413, 9.949], [7.244, 10.468, 6.28], [8.555, 5.945, 5.51], [9.135, 7.288, 6.23], [0.686, 0.107, 12.417], [5.435, 2.368, 9.031], [8.223, 7.359, 7.588], [0.26, 7.228, 6.407], [1.817, 6.752, 6.443], [8.934, 8.699, 5.428], [7.496, 8.383, 15.42], [1.021, 1.275, 23.283], [4.75, 8.263, 19.487], [3.615, 3.026, 22.198], [10.162, 8.256, 19.596], [8.863, 6.525, 22.175], [3.75, 8.398, 17.704], [2.499, 4.774, 21.903], [6.729, 4.455, 18.766], [7.744, 4.776, 21.89], [2.697, 2.865, 17.516], [4.986, 3.03, 23.672], [7.428, 10.02, 23.708], [6.28, 1.274, 23.294], [9.054, 6.484, 19.964], [3.616, 6.527, 22.195], [9.877, 3.374, 15.717], [8.861, 10.025, 22.174], [2.172, 3.023, 23.719], [1.841, 0.278, 16.822], [1.592, 2.181, 19.089], [6.629, 1.511, 18.302], [6.28, 4.775, 23.292], [10.23, 3.025, 23.65], [1.025, 4.773, 23.285], [9.024, 10.106, 20.068], [6.201, 9.776, 19.419], [7.813, 2.881, 16.022], [5.025, 1.282, 21.713], [5.026, 8.276, 21.711], [7.429, 6.526, 23.706], [2.171, 6.526, 23.712], [3.752, 10.093, 20.059], [7.745, 8.275, 21.887], [10.272, 1.279, 21.693], [4.29, 3.005, 20.05], [9.119, 2.915, 19.952], [10.273, 8.279, 21.695], [3.586, 2.527, 15.505], [3.752, 4.498, 17.879], [6.282, 8.273, 23.29], [7.92, 6.324, 18.168], [7.428, 3.026, 23.708], [1.024, 8.276, 23.283], [1.722, 8.33, 15.466], [3.614, 10.028, 22.194], [4.984, 10.028, 23.666], [1.088, 3.484, 16.624], [2.17, 10.026, 23.716], [8.033, 3.049, 18.194], [4.051, 1.289, 17.899], [5.064, 1.131, 19.604], [6.166, 8.075, 14.554], [10.231, 6.526, 23.649], [4.985, 6.527, 23.671], [6.072, 6.869, 18.861], [3.757, 4.083, 14.292], [6.255, 0.466, 13.741], [1.836, 8.842, 17.364], [3.794, 6.546, 20.089], [4.86, 4.907, 19.457], [8.862, 3.026, 22.175], [10.446, 1.237, 19.574], [2.497, 1.278, 21.9], [10.273, 4.774, 21.697], [9.106, 4.66, 17.623], [2.5, 8.279, 21.902], [5.023, 4.78, 21.712], [0.914, 9.903, 19.154], [10.229, 10.031, 23.648], [7.744, 1.275, 21.897], [8.668, 8.334, 18.228], [7.835, 10.165, 18.326], [2.994, 3.446, 12.308], [2.456, 5.401, 14.855], [5.269, 5.144, 14.866], [10.048, 4.758, 19.805], [8.7, 0.494, 13.314], [9.212, 1.23, 17.941], [4.766, 9.087, 12.145], [10.381, 0.362, 9.864], [10.306, 1.79, 14.646], [4.174, 7.376, 15.303], [5.575, 1.108, 15.984], [7.071, 9.689, 16.477], [7.285, 4.529, 13.89], [3.94, 0.999, 12.578], [1.774, 0.375, 14.598], [2.483, 0.466, 18.859], [0.788, 6.478, 13.859], [0.856, 7.396, 18.34]]}, "structure_after_r2SCAN": {"cell_angstrom": [10.5, 10.5, 29.0], "elements": "O O O O O Si Si O O O O O O O Si O O Si O O O Si Si Si Si O O Si O O O Si O Si O O O O O O O Si O O O Si O Si O O Si Si O O Si O Si O O Si Si O O O Si O Si O O Si O Si Hf Hf Hf Hf Hf O O O O Hf O O Hf O Hf Hf Hf O O O O Hf O Hf O O O O O O O O O O O O O O O Hf Hf O Hf O Hf O O O Hf O Hf O O O O Hf O Hf O Hf Hf Hf O O O O O O O O O Hf O O O Li La O O O O La La O La O La Li La O", "tags": "111011110011111000011110100010110000011011011000010000010010110001100001212121212122212122111222111222212211211212212212111122111111212212212211111111111111111111", "positions_angstrom": [[3.07, 7.279, 13.02], [2.734, 7.904, 10.554], [2.211, 4.51, 10.02], [6.349, 4.383, 5.762], [6.924, 8.929, 9.299], [3.87, 7.641, 11.691], [1.623, 3.794, 11.365], [4.97, 6.451, 11.358], [3.03, 7.819, 6.115], [0.044, 4.913, 8.493], [4.218, 9.698, 14.452], [8.072, 2.713, 12.304], [7.998, 10.062, 11.403], [7.145, 4.87, 11.297], [4.929, 10.14, 13.038], [4.617, 9.996, 6.283], [5.6, 1.878, 5.769], [1.66, 4.864, 8.549], [2.139, 3.711, 7.517], [0.766, 4.814, 12.198], [7.51, 7.4, 11.33], [7.815, 3.37, 10.871], [2.495, 9.056, 9.422], [7.954, 4.515, 6.027], [6.48, 6.278, 10.774], [3.749, 8.804, 8.464], [10.024, 2.492, 7.448], [2.183, 3.877, 5.896], [6.762, 2.744, 9.827], [4.959, 3.397, 7.842], [9.059, 8.145, 14.309], [1.048, 0.68, 10.869], [3.728, 3.622, 5.466], [8.817, 10.15, 6.163], [9.662, 0.844, 5.431], [1.021, 2.878, 5.301], [1.15, 9.013, 8.462], [5.241, 3.161, 12.957], [6.418, 6.346, 9.172], [2.187, 6.271, 7.954], [9.55, 4.704, 14.435], [4.268, 2.403, 11.906], [5.723, 0.973, 8.242], [9.449, 8.444, 9.884], [2.395, 10.485, 10.211], [6.803, 7.678, 8.314], [1.872, 5.429, 5.488], [10.202, 9.527, 8.945], [5.679, 7.827, 7.145], [7.851, 6.317, 16.005], [5.149, 3.364, 6.214], [10.038, 2.383, 5.821], [9.385, 9.998, 7.664], [8.171, 4.303, 7.642], [5.798, 0.552, 6.659], [4.37, 2.353, 10.293], [9.48, 3.697, 8.39], [8.848, 3.365, 5.281], [1.141, 2.295, 10.969], [4.233, 8.568, 6.95], [7.98, 8.76, 10.547], [9.145, 3.406, 9.944], [7.244, 10.468, 6.28], [8.555, 5.945, 5.51], [9.135, 7.288, 6.23], [0.689, 0.017, 12.298], [5.428, 2.367, 9.029], [8.223, 7.359, 7.588], [0.26, 7.228, 6.407], [1.817, 6.752, 6.443], [8.934, 8.699, 5.428], [7.717, 7.738, 15.097], [1.158, 0.597, 22.992], [4.85, 7.596, 19.187], [3.752, 2.347, 21.908], [10.281, 7.655, 19.282], [9.001, 5.847, 21.884], [3.872, 7.94, 17.412], [2.636, 4.096, 21.612], [6.828, 3.823, 18.487], [7.881, 4.098, 21.6], [2.577, 2.108, 17.287], [5.123, 2.351, 23.381], [7.565, 9.341, 23.418], [6.417, 0.595, 23.004], [9.223, 5.864, 19.658], [3.753, 5.849, 21.905], [9.956, 3.153, 15.516], [8.999, 9.347, 21.883], [2.31, 2.344, 23.429], [1.815, 0.165, 16.698], [1.555, 1.717, 19.005], [6.743, 0.888, 18.025], [6.418, 4.097, 23.001], [10.368, 2.346, 23.359], [1.162, 4.094, 22.994], [9.1, 9.436, 19.755], [6.307, 9.104, 19.062], [7.934, 2.381, 15.811], [5.163, 0.603, 21.422], [5.163, 7.597, 21.421], [7.566, 5.847, 23.415], [2.308, 5.847, 23.421], [3.892, 9.418, 19.812], [7.882, 7.596, 21.597], [10.41, 0.6, 21.403], [4.413, 2.32, 19.819], [9.159, 2.277, 19.692], [10.41, 7.601, 21.404], [3.545, 2.021, 15.286], [3.861, 3.684, 17.602], [6.419, 7.594, 22.999], [8.013, 5.709, 17.918], [7.566, 2.348, 23.417], [1.162, 7.598, 22.992], [1.762, 8.279, 15.308], [3.751, 9.35, 21.904], [5.122, 9.35, 23.376], [1.213, 3.168, 16.37], [2.307, 9.348, 23.425], [8.124, 2.429, 17.9], [4.145, 0.652, 17.691], [5.214, 0.463, 19.316], [6.463, 7.229, 14.175], [10.369, 5.848, 23.359], [5.122, 5.848, 23.381], [6.156, 6.247, 18.499], [3.688, 3.821, 14.397], [6.322, 0.249, 13.564], [2.003, 8.657, 17.212], [3.901, 5.874, 19.781], [4.919, 4.202, 19.127], [8.999, 2.348, 21.884], [10.433, 0.643, 19.298], [2.634, 0.599, 21.609], [10.41, 4.095, 21.406], [9.253, 4.068, 17.435], [2.637, 7.601, 21.611], [5.16, 4.102, 21.422], [1.058, 9.399, 19.021], [10.366, 9.353, 23.358], [7.881, 0.596, 21.606], [8.792, 7.69, 17.919], [7.913, 9.5, 17.959], [2.937, 3.342, 12.344], [2.515, 5.327, 14.737], [5.205, 4.831, 15.03], [10.198, 4.082, 19.502], [8.726, 0.506, 13.218], [9.267, 0.57, 17.645], [4.816, 8.974, 11.931], [10.37, 0.388, 9.808], [10.416, 1.545, 14.469], [4.232, 7.11, 15.069], [5.645, 0.833, 15.771], [7.2, 9.035, 16.085], [7.216, 4.713, 13.909], [3.977, 0.891, 12.474], [1.859, 0.141, 14.363], [2.523, 0.055, 19.26], [0.69, 6.463, 13.818], [1.028, 7.059, 17.933]]}, "run_times": ["melt and quench of 2 cells with the learned potential PET-MAD, 64 runs (162 atoms): 2,010 to 5,324 s each on 4 vCPUs (AMD EPYC, Intel Xeon).", "r²SCAN relaxation, 127 runs (162 atoms): 122 to 1,111 s each on 16 vCPUs (AMD EPYC, Intel Xeon).", "HSE06 single point, 4 runs (162 atoms): 418 to 564 s each on 16 vCPUs (AMD EPYC)."]}